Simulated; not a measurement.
{"formula": "Ca3Au", "space_group": "Cmcm", "property": "Mössbauer parameters", "of": {"nucleus": "197Au"}, "method": {"name": "r²SCAN", "program": "dft", "known_error": "Those of linear gold(I) were 11 to 38% too small, and those of square-planar gold(III) up to 1.9 mm/s off, most of all where the measured one is near zero."}, "notes": ["Spin–orbit coupling is left out, which can move the gradients at and beside Au. In our tests it moved some heavy elements' by next to nothing, and Bi's in Bi₂Se₃ by over half.", "The line was fitted to shifts from −1.47 to +2.45 mm/s, so one outside that range may be further off."], "values": {"sites": {"Au": {"isomer_shift_mm_per_s": null, "quadrupole_splitting_mm_per_s": 1.16, "Vzz_1e21_V_per_m2": 10.8, "asymmetry": 0.27, "Vzz_axis": "along a"}}}, "structure": {"cell": {"a": 4.127, "b": 13.222, "c": 9.678}, "sites": [["Ca", "4c", 0, 0.0753, 0.25], ["Ca", "8f", 0, 0.3531, 0.0651], ["Au", "4c", 0, 0.7439, 0.25]], "relaxed_in": "r²SCAN", "starting_structure": "a calculated one from the Alexandria database"}, "ground_state": {"method": "r²SCAN", "program": "dft", "energy_above_hull_meV_per_atom": 10, "magnetic_order": null}, "notes_on_the_results": {"notes": ["The parameters are for atoms at rest. Velocities are for the γ ray of 77.3 keV. The splitting has the sign of eQVzz, for the ground level's tabulated quadrupole moment Q of +547 mb (Stone, IAEA, INDC(NDS)-0833, 2021).", "At Au the isomer shift comes out as +6.97 mm/s.", "By Löwdin's projections in the DFT code, Au's d orbitals hold 9.68 electrons, and dxy + dx²−y² − (dxz + dyz)/2 − dz² is 0.00, with z along the axis of Vzz. These counts move charge from anions to cations, so they compare only between sites with like neighbours, and to about 0.03 electron. A positive imbalance makes Vzz more positive, but uneven p orbitals, which aren't counted, often outweigh it.", "The isomer shift is against a source in Pt, from the density at the nucleus by a straight line that is fitted to the measured shifts of 12 sites. It misses those by nearly a fifth of their range, so the shift isn't given as a value.", "The remaining notes are on the crystal's structure and ground state.", "Another structure of this formula, a measured one (COD 1510066) in space group Pnma, lies 8 meV per atom below the crystal."]}, "run_times": {"this_property": ["r²SCAN single point with electric field gradients (8 atoms, 1,600 k-points): 2.8 min on 4 vCPUs (Intel Xeon).", "r²SCAN single point with electric field gradients on a coarser k-mesh as a check (8 atoms, 800 k-points): 54 s on 4 vCPUs (Intel Xeon).", "r²SCAN single point (8 atoms, 400 k-points): 28 s on 4 vCPUs (AMD EPYC).", "Together these used 16 vCPU-minutes."]}}